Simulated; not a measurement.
{"formula": "Mn2Sb", "space_group": "P4/nmm", "property": "relaxed structure and ground state", "method": {"name": "LDA", "program": "dft", "in_general": "The crystal is relaxed with density functional theory in a plane-wave PAW code, using LDA, the local density approximation, with spin. DFT starts from a learned potential's guess (PET-MAD or PET-OMat) where that lies near the starting structure, and from the starting structure too where the guess goes far. A few collinear magnetic orders are tried wherever a moment survives, and the relaxation keeps the starting symmetry unless such an order lowers it. All this is at 0 K, for perfectly ordered crystals, without zero-point energy, spin–orbit coupling, a Hubbard U or long-range dispersion forces.", "caveats": ["Its PAW files were made for PBE, and in tests two programs' LDA formation energies typically differed by 0.01 eV per atom, and by 0.02 in oxides."]}, "values": {"volume_Å3_per_atom": 14.32, "density_g_per_cm3": 8.95, "formation_energy_eV_per_atom": 0.144, "band_gap_eV": 0.0, "magnetic_order": "antiferromagnetic", "net_spin_moment_μB_per_formula_unit": 0.0, "largest_atomic_spin_moment_μB": 1.67}, "structure": {"origin_choice": 2, "cell": {"a": 3.833, "c": 5.848}, "sites": [["Mn", "2a", 0.75, 0.25, 0], ["Mn", "2c", 0.25, 0.25, 0.2284], ["Sb", "2c", 0.25, 0.25, 0.6856]], "relaxed_in": "LDA", "starting_structure": "a measured one from the Crystallography Open Database", "before_relaxation": {"space_group": "P4/nmm", "origin_choice": 2, "cell": {"a": 4.078, "c": 6.557}, "sites": [["Mn", "2a", 0.75, 0.25, 0], ["Mn", "2c", 0.25, 0.25, 0.2897], ["Sb", "2c", 0.25, 0.25, 0.7207]]}}, "measured": ["The calculation began from the structure of COD 9008320 (Zeitschrift für Kristallographie 171, 23, 1985)."], "notes_on_the_results": {"notes": ["Relaxed Mn₂Sb: space group P4/nmm, 6 atoms in the primitive cell, 14.32 Å³ per atom, 8.95 g/cm³", "Neighbours: Mn1 has 8 Mn (4 at 2.34 and 4 at 2.71 Å) and 4 Sb at 2.66 Å [distorted cuboctahedron]. Mn2 has 4 Mn at 2.34 Å and 5 Sb (1 at 2.67 and 4 at 2.76 Å). Sb has 9 Mn (4 at 2.66, 1 at 2.67 and 4 at 2.76 Å). The shortest Sb–Sb distance is 3.47 Å.", "Formation energy: 0.144 eV per atom, from α-Mn (space group I-43m) and rhombohedral Sb (space group R-3m).", "Magnetism: antiferromagnetic, with no net moment. Spins are opposed in all of the Mn2–Mn2 pairs at 3.81 Å and in none at 3.83 Å. The spins form (001) layers 2.7 to 3.2 Å apart, two up and two down. The moments within atomic spheres, whose radii are about 0.4 of each atom's shortest bond and so grow with it, are Mn2 ±1.67 μB.", "This is the lowest state found from 25 collinear starts. On the structure relaxed from parallel spins, rougher runs with fewer k-points give the states these energies in meV per magnetic atom, by the share of Mn2–Mn2 pairs that are opposed: this order (none at 3.83 Å, all at 3.92 Å, none at 4.10 Å and all at 5.91 Å), −56; all at 3.83 Å, half at 3.92 Å, half at 4.10 Å and none at 5.91 Å, −6.0; none at 3.83 Å, all at 3.92 Å, all at 4.10 Å and none at 5.91 Å, −5.5; parallel (2.1 μB on Mn), 0. With each relaxed and with the full k-points, this state lies 70 meV per magnetic atom below parallel spins. The list leaves out further states, from +14.4 up. The atoms that count as magnetic here are half of the Mn.", "Band gap (LDA): none, so it is a metal. The density of states at the Fermi level, averaged over about 0.1 eV, is 0.74 per eV per atom."]}, "run_times": {"this_calculation": ["LDA single point, 30 runs: from 4 s (6 atoms, 100 k-points, spin-polarised) to 24 s (12 atoms, 588 k-points, spin-polarised) on 4 vCPUs (AMD EPYC), summing to 4.4 min.", "LDA single point, 3 runs (12 atoms, spin-polarised): from 6 s (250 k-points, light settings) to 32 s (588 k-points) on 16 vCPUs, summing to 47 s.", "LDA relaxation, 7 runs (6 atoms): from 7 s (490 k-points, spin-polarised, 4 steps) to 21 s (490 k-points, spin-polarised, 6 steps) on 4 vCPUs (AMD EPYC), summing to 92 s.", "LDA relaxation, 2 runs (12 atoms, spin-polarised): 10 s (256 k-points, 7 steps) and 45 s (250 k-points, 10 steps) on 16 vCPUs (AMD EPYC).", "LDA single point, 4 runs (spin-polarised, light settings): from 13 s (12 atoms, 196 k-points) to 17 s (6 atoms, 384 k-points) on 4 vCPUs (AMD EPYC), summing to 59 s.", "LDA single point with band energies (12 atoms, 588 k-points, bands at 126 k-points, spin-polarised): 20 s on 16 vCPUs (AMD EPYC).", "Together these used 60 vCPU-minutes."]}}